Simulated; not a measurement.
{"formula": "Sc4CoIr", "space_group": "C2/c", "property": "relaxed structure and formation energy", "method": {"name": "r²SCAN", "program": "dft", "known_error": "On magnetic metals in our tests, it missed measured formation enthalpies by 0.08 eV per atom and volumes by 2% on average. Its competing phases and elements may have used any of our builds. Put on one zero, their energies agreed within 0.13 meV per atom in nine of ten, but about one magnetic run in fifty ended in another state."}, "notes": ["A learned potential took the relaxation's first steps, and DFT finished it. No distortion of lower symmetry was looked for, except any that an order of spins or orbitals brings, so the crystal may be unstable against one.", "The values with spin–orbit coupling rest on a further run, with no atom moved and the spins started along c. All the others leave it out.", "The hull is built from a list of measured and predicted phases of these elements, in the same method. Most of those were relaxed by a learned potential and then loosely by DFT, which in a few left the potential's cell as it was.", "In our tests the cohesive energies of 22 transition metals missed by 0.4 eV per atom on average, and a compound carries its elements' errors in proportion.", "The states at the Fermi level are averaged over about 0.1 eV.", "A label such as Sc1 counts that element's sites, in the structure's order.", "The formation energy is relative to hcp Sc (ferromagnetic in r²SCAN, unlike the real metal; the moments lower that metal by about 40 meV per Sc atom), ferromagnetic fcc Co (lower in r²SCAN than its usual form) and fcc Ir.", "Our list of phases has no other structure of this formula, so none was compared.", "r²SCAN puts the magnetic metals Cr, Fe and Co too low in energy beside many of their compounds, so one that has been made can seem unstable, most of all where that element is among its competing phases. In our tests, the formation energies of CoSb, Co₂P, Zr₂Co, HfCo₂, FeGe, FeSi and Cr₃Si lay about 0.1 to 0.2 eV per atom above measured ones, but those of Pt's alloys with Cr or Fe (CrPt₃, FePt, FePt₃ and Fe₃Pt) lay about as far below.", "r²SCAN can give a metal moments that are too large, or that the real one lacks, and can choose the wrong order."], "structure": {"cell": {"a": 8.19, "b": 12.023, "c": 5.627, "beta": 121.64}, "sites": [["Sc", "8f", 0.126, 0.1755, 0.0938], ["Sc", "8f", 0.1994, 0.4381, 0.2784], ["Co", "4e", 0, 0.0018, 0.25], ["Ir", "4e", 0, 0.6391, 0.25]], "relaxed_in": "r²SCAN", "before_relaxation": {"source": "a calculated one from the Alexandria database", "space_group": "C2/c", "cell": {"a": 8.223, "b": 12.066, "c": 5.643, "beta": 122.13}, "sites": [["Sc", "8f", 0.1263, 0.1777, 0.0951], ["Sc", "8f", 0.2009, 0.4377, 0.2846], ["Co", "4e", 0, 0.0005, 0.25], ["Ir", "4e", 0, 0.6374, 0.25]]}}, "values": {"formation_energy_eV_per_atom": -0.486, "energy_above_hull_meV_per_atom": 79, "cohesive_energy_eV_per_atom": 5.15, "band_gap_eV": 0.0, "states_at_fermi_level_per_eV_per_atom": 0.63, "unenhanced_sommerfeld_coefficient_mJ_per_K2_per_mol_of_atoms": 1.49, "density_g_per_cm3": 6.07, "volume_Å3_per_atom": 19.66, "magnetic_order": "antiferromagnetic", "kind_of_order_is_decided_in_this_method": true, "net_moment_μB_per_formula_unit": 0.0, "formation_energy_with_spin_orbit_eV_per_atom": -0.483, "band_gap_with_spin_orbit_eV": 0.0, "states_at_fermi_level_with_spin_orbit_per_eV_per_atom": 0.63, "dimensions_of_bonding": 3, "is_polar": false, "nearest_neighbours_Å": {"Sc–Co": 2.6, "Sc–Ir": 2.7}, "neighbours": {"Sc1": "2 Co at 2.67 and 2.69 Å, 2 Ir at 2.74 and 2.77 Å and 8 Sc at 3.10 to 3.38 Å", "Sc2": "2 Co at 2.60 and 2.66 Å, 2 Ir at 2.70 and 2.87 Å and 9 Sc at 3.10 to 3.46 Å", "Co": "8 Sc at 2.60 to 2.69 Å and 2 Co at 2.81 Å", "Ir": "8 Sc at 2.70 to 2.87 Å"}, "shortest_distances_of_other_pairs_Å": {"Co–Ir": 3.93}, "lowest_mixture_of_other_formulas": [{"formula": "Sc11Ir4", "space_group": "Fm-3m", "share_of_atoms": 0.625, "formation_energy_eV_per_atom": -0.746, "structure_is_from": "the Materials Project"}, {"formula": "ScCo", "space_group": "Pm-3m", "share_of_atoms": 0.333, "formation_energy_eV_per_atom": -0.295, "structure_is_from": "the Materials Project"}, {"formula": "Sc", "share_of_atoms": 0.042}], "energy_above_that_mixture_meV_per_atom": 79}, "run_times": {"relaxation_and_ground_state": ["The learned potential PET-OMat, first guess at the structure, which DFT may not use (12 atoms): 14 s on 4 vCPUs (AMD EPYC).", "r²SCAN single point, 2 runs (12 atoms): 21 s (175 k-points, light settings) and 39 s (40 k-points, spin-polarised) on 4 vCPUs (AMD EPYC).", "r²SCAN single point, 17 runs (spin-polarised): from 14 s (12 atoms, 175 k-points, light settings) to 97 s (24 atoms, 80 k-points, light settings) on 16 vCPUs (AMD EPYC), summing to 11 min.", "r²SCAN relaxation, 2 runs (spin-polarised): 61 s (12 atoms, 175 k-points, 7 steps) and 2.8 min (24 atoms, 192 k-points, 4 steps) on 16 vCPUs (AMD EPYC).", "r²SCAN single point with band energies (24 atoms, 192 k-points, bands at 167 k-points, spin-polarised): 2.1 min on 16 vCPUs (AMD EPYC).", "r²SCAN single point with density of states (24 atoms, 40 k-points, 320-point k-mesh for the density of states, spin-polarised): 56 s on 16 vCPUs (AMD EPYC).", "r²SCAN+SOC single point with density of states (24 atoms, 40 k-points, 320-point k-mesh for the density of states): 3.9 min on 16 vCPUs (AMD EPYC).", "Together these used 6.0 vCPU-hours."]}}